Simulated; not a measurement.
{"formula": "ZnP4", "space_group": "P4_12_12", "property": "point defect", "of": {"defect": "As on P's site", "site": ["P", "8b", 0.0122, 0.8988, 0.1251]}, "method": {"name": "r²SCAN supercell at one k-point, searched from several starting structures in PBEsol, corrected for its size, and set against HSE06's band edges", "program": "VASP 6.6.1, with our DFT code for the band edges and the permittivity, and pydefect 0.10.1 for the correction"}, "notes": ["An electron that might trap itself beside it wasn't sought. Only the nearest neighbours are listed, so longer bonds may be left out.", "The remaining notes are on the crystal's structure and ground state.", "The gap in r²SCAN is typically 20 to 30% too narrow, by our tests."], "caution": "Some of these results are doubtful; see the notes after them.", "structure": {"cell": {"a": 5.021, "c": 14.531}, "sites": [["Zn", "4a", 0.1969, 0.1969, 0], ["P", "8b", 0.0122, 0.8988, 0.1251], ["P", "8b", 0.0748, 0.6813, 0.799]], "relaxed_in": "r²SCAN", "starting_structure": "a calculated one from the Materials Project"}, "values": {"host_band_gap_eV": 1.55, "stable_charges": [0], "transition_levels": [], "formation_energy_with_fermi_level_at_valence_band_top_eV": {"0": 0.22}, "formation_energy_with_fermi_level_in_mid_gap_eV": 0.22, "growth_for_these_energies": {"favours_the_defect": "most", "chemical_potentials_from_elements_at_0_K_eV": {"As": 0.0, "P": 0.0}, "in_equilibrium_with": ["the phases into which the crystal would decompose, in its place", "elemental As", "elemental P"]}}, "ground_state": {"method": "r²SCAN", "program": "our DFT code", "energy_above_hull_meV_per_atom": 49, "magnetic_order": "none"}, "notes_on_the_results": {"notes": ["Charges from +2 to −2 were calculated, in a supercell of 80 atoms whose images lie 10.0 Å apart. There, at one mean-value k-point, away from Γ, VASP relaxed 16 defect structures with PBEsol, and then, with r²SCAN, the best at each charge that the defect held. A relaxation stops, often at its first step in the second functional, once it is predicted to gain under 4 meV more in the first or 8 meV in the second, and that gain is counted. One that runs out of steps may have up to 50 meV left. The size correction (after Kumagai and Oba) uses a static permittivity of 18 to 76 by axis. Of two sites it is on the one that is lowest at a charge of 0, by 0.04 eV in PBEsol. Its other charges were started only there, and on another site its levels may differ.", "Aligned by the mean electrostatic potential, HSE06's valence-band top lies 0.26 eV below r²SCAN's, and its conduction-band bottom 0.14 eV above r²SCAN's, whose gap is 1.15 eV with the supercell's settings. Unless it is said below, a deep level stays put while those edges move, so its depth changes by that edge's shift.", "The defect is neutral at every Fermi level, with no level in the gap.", "At a charge of 0, it has 2 P at 2.30 Å and 2 Zn at 2.59 Å, where P had 2 P at 2.19 Å and 2 Zn at 2.54 Å.", "These energies put the crystal 49 meV per atom above its competing phases of other formulas, so it is taken as level with them, which narrows the chemical potentials' range or fixes them."], "on_the_method": {"known_error": "This sort of defect wasn't checked systematically, but donors' levels deeper than 0.1 eV were 0.4 eV from measured ones on average, and anion vacancies' 0.6 eV; formation energies were 0.5 eV off for Schottky and Frenkel pairs, nearly all in halides, and a like calculation of neutral oxygen vacancies was 0.8 eV off."}}, "run_times": {"this_property": ["Our DFT code, r²SCAN single point (20 atoms, 32 k-points): 12 s on 4 vCPUs (AMD EPYC).", "Our DFT code, HSE06 single point with band energies (20 atoms, 50 k-points, bands at 4 k-points): 4.1 min on 16 vCPUs (AMD EPYC).", "Our DFT code, r²SCAN single point with band energies (20 atoms, 50 k-points, bands at 4 k-points): 13 s on 4 vCPUs (AMD EPYC).", "Our DFT code, r²SCAN DFPT Γ-point phonons, permittivity and Born charges with their ground state (20 atoms, 72 k-points, further k-points of its own for the field's response): 92 s on 16 vCPUs (AMD EPYC).", "Our DFT code, r²SCAN DFPT Γ-point phonons with their ground state (20 atoms, 256 k-points): 2.6 min on 16 vCPUs (AMD EPYC).", "pydefect, finite-size charge corrections, 12 runs: 2 to 3 s each on 4 vCPUs (AMD EPYC), summing to 32 s.", "Its runs, timed or not, include those on the perfect crystal, and any on an element, but not those behind its hull of competing phases."]}}